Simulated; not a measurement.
{"material": "amorphous Si₆₃Al₂₈B₉ oxynitride with 37% N", "nominal_atomic_percent": {"Al": 11.06, "B": 3.55, "N": 22.38, "O": 38.12, "Si": 24.88}, "how_its_cells_were_made": "The learned potential PET-MAD-S 1.6 cooled 6 melts of about 99 atoms (starting temperature 3900 to 4300 K) at 110 to 120 K/ps, with its pressure corrected to DFT's, to 45% of their starting temperature, and then to 300 K in a few ps. VASP, in r²SCAN+rVV10 without spin, then relaxed each glass's atoms and volume at 0 K. Springs kept the hot anions from pairing. So fast a quench leaves more disorder than a real glass has, and the composition may really crystallise or unmix.", "caution": "Some of these results are doubtful; see the notes after them.", "cells": 6, "density": {"method": "The volume that VASP's r²SCAN+rVV10 gave after the learned potential's quench.", "known_error": "It was 4% from the measured density (root mean square) in 45 oxide glasses and dense films.", "g_per_cm3": 2.74}, "thermal_conductivity": {"method": "Calculated by the harmonic theory of Allen and Feldman, in r²SCAN+rVV10 without spin, by our plane-wave PAW DFT code. That relaxed each cell's atoms again at its volume, to 0.003 eV/Å, and found its force constants by perturbation theory, at 500 eV and Γ. They were interpolated to 4×4×4 wavevectors, with the long-ranged forces of the Born charges. A mode's diffusivity sums its couplings to the others by the heat flux, and we gave that sum's delta function a Gaussian's standard deviation of 1.6 to 1.7 meV, which is four spacings of the lower half of the modes. The modes have Bose–Einstein statistics, and the structure is frozen at every temperature. Anharmonicity, the long free paths of sound waves, any electrons' heat and a film's interfaces are left out.", "known_error": "It usually reads low, and it failed its check on films. For about 55 bulk oxide glasses at room temperature, it gave a median 0.8 of the measured value, and 0.65 to 1.1 for eight in ten. About a quarter of those were measured as diffusivities, which we multiplied by our own heat capacities. For 19 oxide and nitride films the median was 0.8 too, but that range was 0.5 to 1.6, and it predicted the changes between one laboratory's films no better than assuming none. In–Zn and In–Ga–Zn oxides read 0.45 to 0.75, and no oxide of Hf or Zr could be checked. Other temperatures are nearly unchecked, and the cold values can be much lower still, as Si₃N₄'s was at 100 K.", "numerical_tests": "In tests on three to fourteen oxide cells each, other k-points, a higher cutoff or HSE06 moved the value at 300 K by under 2%. Twice the atoms moved Al₂O₃'s by 2%, and SiO₂'s by −1 ± 8%. VASP's force constants, with our own sum, agreed within 3% in two cells.", "cautions": ["Some of these results are doubtful; see the notes after them."], "at_300_k_w_per_m_k": 1.11, "its_standard_error_over_the_cells": 0.01, "by_cell_at_300_k_w_per_m_k": {"1": 1.13, "2": 1.09, "3": 1.09, "4": 1.06, "5": 1.1, "6": 1.16}, "thermal_diffusivity_at_300_k_mm2_per_s": 0.545, "by_temperature_w_per_m_k": {"100 K": 0.455, "150 K": 0.694, "200 K": 0.873, "250 K": 1.01, "300 K": 1.11, "400 K": 1.24, "500 K": 1.32, "600 K": 1.38}, "notes_on_the_results": {"cautions": ["In cell 5, halving or doubling the Gaussian changes the value at 100 K by 11%."]}}, "minimum_thermal_conductivity": {"method": "Cahill and Pohl's formula, for comparison, with the speeds of sound from Voigt's averages of VASP's r²SCAN+rVV10 elastic constants. For those a learned potential proposed how the ions follow a strain.", "known_error": "For about 75 oxides and nitrides, the value at 300 K was a median 1.0 times the measured one, and 0.7 to 1.6 for eight in ten. Such cells' Young's moduli average about a fifth under the measured ones, so the speeds are probably a tenth low.", "longitudinal_and_transverse_speeds_km_per_s": [7.84, 4.47], "at_300_k_w_per_m_k": 1.4, "at_high_temperature_w_per_m_k": 1.8}, "thermodynamics": {"method": "Our harmonic sums over the same r²SCAN+rVV10 modes of our DFT code, at constant volume.", "known_error": "They weren't checked against measurements. They leave out anharmonicity, expansion, the glass transition and the configurational entropy.", "heat_capacity_j_per_g_k": {"100 K": 0.218, "150 K": 0.377, "200 K": 0.519, "250 K": 0.64, "300 K": 0.741, "400 K": 0.893, "500 K": 0.994, "600 K": 1.06}, "vibrational_entropy_at_300_k_j_per_k_and_mole_of_atoms": 12.1, "zero_point_energy_mev_per_atom": 106.0}, "vibrations": {"method": "Our sums over the same harmonic r²SCAN+rVV10 modes and Allen–Feldman diffusivities of our DFT code, with the cells pooled. A participation ratio is 1 where all atoms share a mode's energy equally.", "known_error": "They weren't checked against measurements. In four cells of various glasses, VASP's wavenumbers agreed within about 5 cm⁻¹ (root mean square). So small a cell describes the lowest band poorly, and overstates a localised mode's participation ratio.", "columns": ["per cent of the modes", "their mean diffusivity in mm²/s", "per cent of the conductivity at 300 K", "their mean participation ratio at Γ", "per cent of the infrared intensity at Γ, by the Born charges of every cell"], "by_wavenumber_per_cm": {"0 to 100": [2.6, 1.276, 10.2, 0.31, 0.1], "100 to 200": [10.1, 0.767, 23.3, 0.46, 0.8], "200 to 300": [12.5, 0.65, 22.8, 0.46, 2.1], "300 to 400": [13.1, 0.549, 18.1, 0.48, 4.5], "400 to 500": [11.2, 0.436, 10.7, 0.46, 7.3], "500 to 600": [8.4, 0.372, 5.7, 0.39, 6.4], "600 to 700": [8.1, 0.321, 3.9, 0.34, 8.1], "700 to 800": [8.0, 0.246, 2.3, 0.31, 9.9], "800 to 900": [6.2, 0.185, 1.1, 0.21, 14.1], "900 to 1000": [6.5, 0.172, 0.8, 0.16, 16.1], "1000 to 1100": [6.5, 0.218, 0.7, 0.16, 15.1], "1100 to 1200": [4.3, 0.236, 0.4, 0.11, 8.0], "1200 to 1300": [1.4, 0.148, 0.1, 0.05, 2.9], "1300 to 1400": [0.4, 0.054, 0.0, 0.03, 1.3], "1400 to 1500": [0.4, 0.099, 0.0, 0.03, 1.5], "1600 to 1700": [0.1, 0.037, 0.0, 0.02, 0.3], "1800 to 1900": [0.1, 0.02, 0.0, 0.02, 0.7], "2000 to 2100": [0.1, 0.022, 0.0, 0.02, 0.7]}}, "dielectric_response": {"method": "Perturbation theory in r²SCAN+rVV10 by our DFT code, on a shifted 2×2×2 mesh, with the ions' part from the harmonic modes at Γ. One soft mode can dominate that part in a cell, so these are medians over every cell.", "known_error": "These weren't themselves checked against measurements. In 356 oxide cells both constants were a median 2% above those of a method in VASP, whose static constant erred by about 25% against measured oxides. That one was 1.6 to 1.8 times too high for five of nine films with much La or Zr, and only 0.4 to 0.6 of the four highest measured constants, those of Nb₂O₅, SrTa₂O₆, LaLuO₃ and a bismuth borate.", "electronic_dielectric_constant": 2.97, "static_dielectric_constant": 6.56, "mean_born_charges_e": {"Al": 2.78, "B": 1.98, "N": -2.13, "O": -1.83, "Si": 3.21}}, "notes_on_the_results": {"caution": ["In these cells, as last relaxed in r²SCAN+rVV10 by our DFT code, boron has only two neighbours within 2 Å at 4 of 21 sites. The learned potential's fast quench often leaves such atoms, which a real glass needn't have. In r²SCAN+rVV10, cells with them typically have a harmonic mode at 1,800 to 2,100 cm⁻¹, which cells without them lack."]}, "run_times": ["r²SCAN+rVV10 relaxation, perturbation theory with a field and Allen–Feldman sums in our DFT code, 6 runs (96 to 101 atoms): 268 to 406 s each on 16 vCPUs (AMD EPYC)."]}